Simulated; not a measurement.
{"series": "P in place of Si at the interfaces of NiSi2 (fluorite)", "what_changes": "the other material or the faces that meet", "about": "These values are gathered from the members' own records, and the series may have further members that aren't given here. A pair of members is compared in the methods that have both. The methods disagree on it if two put it in opposite orders, each by more than any stated margin, and it's otherwise too close to tell if one is within that margin. Signs are counted likewise. A percentage is null where the mean size is within the margin. Agreement between methods doesn't show that they're right.", "quantities": [{"quantity": "segregation energy, in eV: the guest's lowest form at the interface less its lowest in the bulk, so negative where it's bound", "methods_and_checks": ["r²SCAN relaxations, from a learned potential's search, with the other methods as single points on those structures, scaled to their own lattices. They're at 0 K, with one guest in a small periodic cell. A guest is kept to its named sort of site, in the bulk too, though it may prefer another. In our tests on 6 cases at interfaces, twice the area moved the lowest segregation energy by 0.04 eV on average (8% of the mean size, and at most 0.11 eV), and the change in the work of separation by 0.07 eV on average (8% of the mean size, and at most 0.18 eV). Harder searches on other potentials found a form over 0.05 eV lower, in the bulk or at the interface, in none of 20 random cases, and on the faces in 4 of 20. None of those tests had a compound wire or SiO2. Too few measurements could be compared to pass or fail our segregation energies at interfaces. Against the only one, a loosely measured enthalpy at Al's interface with Al₂O₃, r²SCAN bound the guest too weakly, by 57% of the measured size."], "members": [{"member": "coincidence interface of Si-terminated NiSi2(111) with Si-terminated 3C-SiC(111)", "r²SCAN": -0.8, "PBEsol": -0.65, "RPBE": -0.61}, {"member": "coincidence interface of Si-terminated NiSi2(111) with N-terminated TiN(111)", "note": "The clean interface already has Si on a site of the crystal's Ni (1.7 Å from the plane) and Ni on a site of the crystal's Si (4.1 Å from the plane). Sites here are named by their atoms in the clean cell. So a guest or vacancy in such an atom's place is really on the other sublattice, and its binding includes that antisite's removal, while the other element in its place restores the crystal's order.", "r²SCAN": -0.87, "PBEsol": -0.71, "RPBE": -0.63}, {"member": "coincidence interface of Si-terminated NiSi2(111) with Ti-terminated TiN(111)", "r²SCAN": -0.92, "PBEsol": -0.78, "RPBE": -0.74}, {"member": "coincidence interface of Si-terminated NiSi2(111) with O-terminated α-quartz SiO2(0001)", "note": "The clean interface already has Ni on a site of the crystal's Si (4.9 Å from the plane). Sites here are named by their atoms in the clean cell. So a guest or vacancy in such an atom's place is really on the other sublattice, and its binding includes that antisite's removal, while the other element in its place restores the crystal's order.", "r²SCAN": -1.07, "PBEsol": -0.9, "RPBE": -0.85}], "agreement": {"margin": 0.05, "all methods": {"on_each_member's_sign": {"agree": 4, "disagree": 0}, "on_each_pair's_order": {"agree": 4, "disagree": 0, "too_close_to_tell": 2}}, "PBEsol against r²SCAN": {"on_each_member's_sign": {"agree": 4, "disagree": 0}, "on_each_pair's_order": {"agree": 5, "disagree": 0, "too_close_to_tell": 1}, "mean_difference": 0.155, "mean_absolute_difference_as_percent_of_the_mean_size": 16.9, "mean_absolute_difference_in_changes_between_members_as_percent_of_their_mean_size": 11.6}, "RPBE against r²SCAN": {"on_each_member's_sign": {"agree": 4, "disagree": 0}, "on_each_pair's_order": {"agree": 4, "disagree": 0, "too_close_to_tell": 2}, "mean_difference": 0.208, "mean_absolute_difference_as_percent_of_the_mean_size": 22.7, "mean_absolute_difference_in_changes_between_members_as_percent_of_their_mean_size": 24.4}}}]}